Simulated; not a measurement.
{"formula": "Ba2ScTaO6", "space_group": "Fm-3m", "property": "point defect", "of": {"defect": "interstitial H"}, "method": {"name": "HSE06 supercell at one k-point, with the atoms held where r²SCAN left them after a search in PBEsol, and corrected for its size", "program": "VASP 6.6.1, with our DFT code for the band gap and the permittivities, and pydefect 0.10.1 for the correction", "known_error": "Hydrogen's levels were 0.09 eV from measured ones on average in eight semiconductors, though in wide gaps it came out deep where a shallow state is also seen."}, "notes": ["Charges from +1 to −1 were calculated, in a supercell of 60 atoms whose images lie 10.1 Å apart. There, at one mean-value k-point, away from Γ, VASP relaxed nine defect structures with PBEsol, and then, with r²SCAN, the best at each charge that the defect held. A relaxation stops, often at its first step in the second functional, once it is predicted to gain under 4 meV more in the first or 8 meV in the second, and that gain is counted. One that runs out of steps may have up to 50 meV left. The size correction (after Kumagai and Oba) uses a static permittivity of 38.", "Only its likeliest places were calculated, so a lower one may have been missed. Only the nearest neighbours are listed, so longer bonds may be left out.", "In such a compound of Ta, HSE06's gap may be too wide as well as too narrow, and the levels' depths err with it.", "The remaining notes are on the crystal's structure and ground state.", "In a wide-gap oxide of Ti, V, Nb, Ta, Mo or W, the gap in r²SCAN is typically 0 to 15% below the measured edge of absorption, by our tests."], "values": {"host_band_gap_eV": 4.66, "stable_charges": [1, -1], "transition_levels": [{"charges": "+1/-1", "above_valence_band_eV": 4.18, "below_conduction_band_eV": 0.48}]}, "structure": {"cell": {"a": 8.237}, "sites": [["Ba", "8c", 0.25, 0.25, 0.25], ["Sc", "4a", 0, 0, 0], ["Ta", "4b", 0.5, 0.5, 0.5], ["O", "24e", 0.2574, 0, 0]], "relaxed_in": "r²SCAN", "starting_structure": "a calculated one from the Materials Project"}, "ground_state": {"method": "r²SCAN", "program": "our DFT code", "energy_above_hull_meV_per_atom": 0, "magnetic_order": "none"}, "notes_on_the_results": {"notes": ["VASP then ran HSE06 on three of the defect's structures and on the perfect cell, with the atoms held. Those are the states that were stable in r²SCAN or might become so, and the hybrid hasn't tested any other charge. The valence-band top is the perfect cell's highest level, moved by r²SCAN's step from its k-point to the true top, and the gap of 4.7 eV is HSE06's by our DFT code. These values leave out spin–orbit coupling, which narrows the ground state's gap by 0.07 eV.", "As the Fermi level rises through the gap, the defect's charge goes from +1 to −1. (+1/−1) lies 4.18 eV above the valence-band top and 0.48 eV below the conduction-band bottom. It takes more than one electron at once (negative U), and there the charge 0 lies 0.47 eV higher by a hydrogen-like estimate.", "Counting from the valence-band top, the study from r²SCAN's energies, in the same gap, has (+1/−1) at 4.11 eV.", "At a charge of +1, it has 1 O at 0.98 Å. At a charge of −1, it has 1 Ta at 1.76 Å, 2 O at 2.04 Å and 2 Ba at 2.39 Å."]}, "run_times": {"this_property": ["Our DFT code, HSE06 single point (10 atoms, 4×4×4 k-mesh): 11 s on 16 vCPUs (AMD EPYC).", "Our DFT code, r²SCAN single point with band energies (10 atoms, 5×5×5 k-mesh, bands at 4 k-points): 7 s on 4 vCPUs (AMD EPYC).", "Our DFT code, r²SCAN DFPT Γ-point phonons, permittivity and Born charges with their ground state (10 atoms, 4×4×4 k-mesh, further k-points of its own for the field's response): 33 s on 4 vCPUs (AMD EPYC).", "pydefect, finite-size charge corrections, 12 runs: 2 to 5 s each on 4 vCPUs, summing to 30 s.", "Its runs, timed or not, include those on the perfect crystal, and the semilocal search for the defect's structures."]}}